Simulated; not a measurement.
{"formula": "Ag5AtF4", "space_group": "C2/m", "property": "band gap", "method": {"name": "HSE06, without phonons or spin–orbit coupling, but for the values that name the coupling", "program": "dft", "known_error": "In our tests on 80 compounds of Cu or Ag, HSE06 missed the measured gap by 0.35 eV on average, and was usually too narrow."}, "notes": ["The change that spin–orbit coupling makes to the gap is from HSE06 made self-consistent with it.", "Coordinates of k are in the reciprocal axes of the conventional cell.", "The remaining notes are on the crystal's structure and ground state.", "Nearly all the compounds of At from which the hull is built are copies of like elements' compounds, so a missing competing phase is likelier than usual.", "Spin–orbit coupling, left out unless a result names it, is strong in At. In our r²SCAN tests it raised four astatides' formation energies by 0.2 eV per At atom, lowered KAtF₄'s by as much, and narrowed the astatides' gaps by up to 0.9 eV.", "r²SCAN puts Cu's and Ag's filled d levels too high, so such a compound's gap is typically 1 to 2 eV too narrow, and can close."], "caution": "Some of these results are doubtful; see the notes after them.", "structure": {"cell": {"a": 9.85, "b": 4.044, "c": 9.83, "beta": 119.7}, "sites": [["Ag", "2a", 0, 0, 0], ["Ag", "4i", 0.2132, 0, 0.8444], ["Ag", "4i", 0.3571, 0, 0.6305], ["At", "2c", 0, 0, 0.5], ["F", "4i", 0.1729, 0, 0.2498], ["F", "4i", 0.4011, 0, 0.1125]], "relaxed_in": "r²SCAN", "starting_structure": "a guess, made by putting other elements into another crystal's structure, with its cell estimated from like compounds, by learned potentials and a fit to DFT's volumes"}, "values": {"band_gap_eV": 0.33, "gap_type": "direct", "valence_top_at": "Γ", "conduction_bottom_at": "Γ", "least_direct_gap_eV": 0.33, "band_gap_with_spin_orbit_eV": 0.0}, "ground_state": {"method": "r²SCAN", "program": "dft", "energy_above_hull_meV_per_atom": 18, "band_gap_eV": 0.0, "band_gap_with_spin_orbit_eV": 0.0, "magnetic_order": "none"}, "notes_on_the_results": {"notes": ["The valence bands are as high at the zone-boundary point k = (0, 0, 0.5), to within 0.01 eV.", "With the coupling, any gap is under 0.05 eV."]}, "run_times": {"this_property": ["HSE06 single point with band energies, 4 runs (10 atoms): from 45 s (64 k-points, bands at 5 k-points) to 92 s (100 k-points, bands at 5 k-points) on 16 vCPUs (Intel Xeon), summing to 4.1 min.", "HSE06 single point, 2 runs (10 atoms): 37 s (64 k-points) and 49 s (100 k-points) on 16 vCPUs (Intel Xeon).", "HSE06+SOC single point with band energies (10 atoms, 64 k-points, bands at 1 k-point): 5.7 min on 32 vCPUs (Intel Xeon).", "Together these used 4.5 vCPU-hours."]}}